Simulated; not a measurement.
{"series": "AlN with 8 Mg on cation sites and 8 X on cation sites, in a cell of 48 formula units, as a film at +3% strain", "what_changes": "the element X", "about": "These values are gathered from the members' own records, and the series may have further members that aren't given here. A pair of members is compared in the methods that have both. The methods disagree on it if two put it in opposite orders, each by more than any stated margin, and it's otherwise too close to tell if one is within that margin. Signs are counted likewise. A percentage is null where the mean size is within the margin. Agreement between methods doesn't show that they're right.", "quantities": [{"quantity": "the wurtzite phase's gap, in eV", "methods_and_checks": ["DFT, from structures that the learned potential PET-MAD proposed. Each semilocal functional has its own relaxations, and any other method is a single point on those of r²SCAN+rVV10. A film is a bulk cell, strained from its own composition's stress-free wurtzite phase. The gap counts a defect's level. The nearest checks against measurements follow. The HSE06 gap, against AlScN, AlBN, AlYN and ZnMgO films: 12% off on 13 values (mark 10%); the changes are 39% off; 7 of 8 go the right way. This missed our marks."], "members": [{"member": "Ti", "r²SCAN+rVV10": 1.74, "r²SCAN": 1.76, "PBEsol": 1.48, "LDA": 1.43, "HSE06": 2.67}, {"member": "Zr", "r²SCAN+rVV10": 2.04, "r²SCAN": 2.08, "PBEsol": 1.64, "LDA": 1.56, "HSE06": 2.82}, {"member": "Hf", "r²SCAN+rVV10": 2.38, "r²SCAN": 2.42, "PBEsol": 1.94, "LDA": 1.85, "HSE06": 3.18}, {"member": "Si", "r²SCAN+rVV10": 3.27, "r²SCAN": 3.27, "PBEsol": 2.63, "LDA": 2.87, "HSE06": 4.05}], "agreement": {"margin": 0.03, "all methods": {"on_each_member's_sign": {"agree": 4, "disagree": 0}, "on_each_pair's_order": {"agree": 6, "disagree": 0}}, "r²SCAN against r²SCAN+rVV10": {"on_each_member's_sign": {"agree": 4, "disagree": 0}, "on_each_pair's_order": {"agree": 6, "disagree": 0}, "mean_difference": 0.025, "mean_absolute_difference_as_percent_of_the_mean_size": 1.1, "mean_absolute_difference_in_changes_between_members_as_percent_of_their_mean_size": 2.8}, "PBEsol against r²SCAN+rVV10": {"on_each_member's_sign": {"agree": 4, "disagree": 0}, "on_each_pair's_order": {"agree": 6, "disagree": 0}, "mean_difference": -0.435, "mean_absolute_difference_as_percent_of_the_mean_size": 18.5, "mean_absolute_difference_in_changes_between_members_as_percent_of_their_mean_size": 23.9}, "LDA against r²SCAN+rVV10": {"on_each_member's_sign": {"agree": 4, "disagree": 0}, "on_each_pair's_order": {"agree": 6, "disagree": 0}, "mean_difference": -0.43, "mean_absolute_difference_as_percent_of_the_mean_size": 18.2, "mean_absolute_difference_in_changes_between_members_as_percent_of_their_mean_size": 15.0}, "HSE06 against r²SCAN+rVV10": {"on_each_member's_sign": {"agree": 4, "disagree": 0}, "on_each_pair's_order": {"agree": 6, "disagree": 0}, "mean_difference": 0.823, "mean_absolute_difference_as_percent_of_the_mean_size": 34.9, "mean_absolute_difference_in_changes_between_members_as_percent_of_their_mean_size": 9.5}}}, {"quantity": "the barrier to uniform reversal by the layered hexagonal structure, in meV per formula unit", "methods_and_checks": ["DFT, from structures that the learned potential PET-MAD proposed. Each semilocal functional has its own relaxations, and any other method is a single point on those of r²SCAN+rVV10. A film is a bulk cell, strained from its own composition's stress-free wurtzite phase. A barrier is its top over the starting state, so it leaves out the larger climb from any lower structure on the way. Barriers have no measured values. The nearest checks against measurements follow, for r²SCAN+rVV10. The steepest slope of a uniform reversal's energy against its polarisation, in stress-free cells, against alloy films' coercive fields: 4.0 times as large on 9 values (mark 50%). This missed our marks. In clamped AlScN it's 6 times. Films switch by nuclei and moving walls. That slope's relative changes, against those of coercive fields: the changes are 39% off; 12 of 14 go the right way. This met our marks."], "members": [{"member": "Ti", "r²SCAN+rVV10": 68.3, "r²SCAN": 78.6, "PBEsol": 44.9, "LDA": 34.6, "HSE06": 71.3}, {"member": "Zr", "r²SCAN+rVV10": 90.9, "r²SCAN": 99.9, "PBEsol": 62.4, "LDA": 57.4, "HSE06": 88.6}, {"member": "Hf", "r²SCAN+rVV10": 84.2, "r²SCAN": 94.0, "PBEsol": 60.1, "LDA": 53.9, "HSE06": 89.7}, {"member": "Si", "r²SCAN+rVV10": 236.3, "r²SCAN": 245.2, "PBEsol": 202.9, "LDA": 199.8, "HSE06": 236.5}], "agreement": {"margin": 2.0, "all methods": {"on_each_member's_sign": {"agree": 4, "disagree": 0}, "on_each_pair's_order": {"agree": 5, "disagree": 0, "too_close_to_tell": 1}}, "r²SCAN against r²SCAN+rVV10": {"on_each_member's_sign": {"agree": 4, "disagree": 0}, "on_each_pair's_order": {"agree": 6, "disagree": 0}, "mean_difference": 9.5, "mean_absolute_difference_as_percent_of_the_mean_size": 7.9, "mean_absolute_difference_in_changes_between_members_as_percent_of_their_mean_size": 1.0}, "PBEsol against r²SCAN+rVV10": {"on_each_member's_sign": {"agree": 4, "disagree": 0}, "on_each_pair's_order": {"agree": 6, "disagree": 0}, "mean_difference": -27.4, "mean_absolute_difference_as_percent_of_the_mean_size": 22.8, "mean_absolute_difference_in_changes_between_members_as_percent_of_their_mean_size": 6.7}, "LDA against r²SCAN+rVV10": {"on_each_member's_sign": {"agree": 4, "disagree": 0}, "on_each_pair's_order": {"agree": 6, "disagree": 0}, "mean_difference": -33.5, "mean_absolute_difference_as_percent_of_the_mean_size": 27.9, "mean_absolute_difference_in_changes_between_members_as_percent_of_their_mean_size": 3.7}, "HSE06 against r²SCAN+rVV10": {"on_each_member's_sign": {"agree": 4, "disagree": 0}, "on_each_pair's_order": {"agree": 5, "disagree": 0, "too_close_to_tell": 1}, "mean_difference": 1.6, "mean_absolute_difference_as_percent_of_the_mean_size": 2.3, "mean_absolute_difference_in_changes_between_members_as_percent_of_their_mean_size": 5.1}}}, {"quantity": "the barrier on the lowest free path found, in meV per formula unit", "methods_and_checks": ["DFT, from structures that the learned potential PET-MAD proposed. Each semilocal functional has its own relaxations, and any other method is a single point on those of r²SCAN+rVV10. A film is a bulk cell, strained from its own composition's stress-free wurtzite phase. A barrier is its top over the starting state, so it leaves out the larger climb from any lower structure on the way. On a free path the rows of atoms needn't reverse in step, so its barrier depends on the cell's size. The main method is r²SCAN+rVV10. The other methods have only the saddle that is highest in the main one. Barriers have no measured values. The nearest checks against measurements follow, for r²SCAN+rVV10. The steepest slope of a uniform reversal's energy against its polarisation, in stress-free cells, against alloy films' coercive fields: 4.0 times as large on 9 values (mark 50%). This missed our marks. In clamped AlScN it's 6 times. Films switch by nuclei and moving walls. That slope's relative changes, against those of coercive fields: the changes are 39% off; 12 of 14 go the right way. This met our marks."], "members": [{"member": "Ti", "note": "Its own record lists a doubt. In PBEsol no saddle was found near the free path's top, so it has no value there.", "r²SCAN+rVV10": 55.0, "r²SCAN": 55.5, "LDA": 37.3, "HSE06": 54.5}, {"member": "Zr", "r²SCAN+rVV10": 44.4, "r²SCAN": 44.5, "PBEsol": 39.5, "LDA": 38.4, "HSE06": 43.5}, {"member": "Hf", "r²SCAN+rVV10": 46.6, "r²SCAN": 46.6, "PBEsol": 42.4, "LDA": 41.7, "HSE06": 46.0}, {"member": "Si", "r²SCAN+rVV10": 74.6, "r²SCAN": 72.6, "PBEsol": 70.6, "LDA": 72.8, "HSE06": 72.8}], "agreement": {"margin": 2.0, "all methods": {"on_each_member's_sign": {"agree": 4, "disagree": 0}, "on_each_pair's_order": {"agree": 4, "disagree": 1, "too_close_to_tell": 1}}, "r²SCAN against r²SCAN+rVV10": {"on_each_member's_sign": {"agree": 4, "disagree": 0}, "on_each_pair's_order": {"agree": 6, "disagree": 0}, "mean_difference": -0.35, "mean_absolute_difference_as_percent_of_the_mean_size": 1.2, "mean_absolute_difference_in_changes_between_members_as_percent_of_their_mean_size": 7.7}, "LDA against r²SCAN+rVV10": {"on_each_member's_sign": {"agree": 4, "disagree": 0}, "on_each_pair's_order": {"agree": 4, "disagree": 1, "too_close_to_tell": 1}, "mean_difference": -7.6, "mean_absolute_difference_as_percent_of_the_mean_size": 13.8, "mean_absolute_difference_in_changes_between_members_as_percent_of_their_mean_size": 49.3}, "HSE06 against r²SCAN+rVV10": {"on_each_member's_sign": {"agree": 4, "disagree": 0}, "on_each_pair's_order": {"agree": 6, "disagree": 0}, "mean_difference": -0.95, "mean_absolute_difference_as_percent_of_the_mean_size": 1.7, "mean_absolute_difference_in_changes_between_members_as_percent_of_their_mean_size": 4.2}, "PBEsol against r²SCAN+rVV10": {"on_each_member's_sign": {"agree": 3, "disagree": 0}, "on_each_pair's_order": {"agree": 3, "disagree": 0}, "mean_difference": -4.37, "mean_absolute_difference_as_percent_of_the_mean_size": 7.9, "mean_absolute_difference_in_changes_between_members_as_percent_of_their_mean_size": 3.0}}}, {"quantity": "the polarisation that reverses by the layered hexagonal structure, in μC/cm²", "methods_and_checks": ["DFT, from structures that the learned potential PET-MAD proposed. Each semilocal functional has its own relaxations, and any other method is a single point on those of r²SCAN+rVV10. A film is a bulk cell, strained from its own composition's stress-free wurtzite phase. The nearest checks against measurements follow, for r²SCAN+rVV10. The polarisation, against the remanent one of AlScN, AlBN, AlYN, AlGdN, GaScN and ZnMgO films: 7% off on 15 values (mark 10%); the changes are 37% off; 6 of 6 go the right way. This met our marks."], "members": [{"member": "Ti", "r²SCAN+rVV10": 105.5, "r²SCAN": 106.6, "PBEsol": 102.4, "LDA": 101.7}, {"member": "Zr", "r²SCAN+rVV10": 94.2, "r²SCAN": 95.3, "PBEsol": 90.2, "LDA": 89.9}, {"member": "Hf", "r²SCAN+rVV10": 95.0, "r²SCAN": 96.4, "PBEsol": 91.7, "LDA": 91.4}, {"member": "Si", "r²SCAN+rVV10": 120.4, "r²SCAN": 120.5, "PBEsol": 118.7, "LDA": 120.4}], "agreement": {"margin": 0.3, "all methods": {"on_each_member's_sign": {"agree": 4, "disagree": 0}, "on_each_pair's_order": {"agree": 6, "disagree": 0}}, "r²SCAN against r²SCAN+rVV10": {"on_each_member's_sign": {"agree": 4, "disagree": 0}, "on_each_pair's_order": {"agree": 6, "disagree": 0}, "mean_difference": 0.925, "mean_absolute_difference_as_percent_of_the_mean_size": 0.9, "mean_absolute_difference_in_changes_between_members_as_percent_of_their_mean_size": 4.4}, "PBEsol against r²SCAN+rVV10": {"on_each_member's_sign": {"agree": 4, "disagree": 0}, "on_each_pair's_order": {"agree": 6, "disagree": 0}, "mean_difference": -3.02, "mean_absolute_difference_as_percent_of_the_mean_size": 2.9, "mean_absolute_difference_in_changes_between_members_as_percent_of_their_mean_size": 8.0}, "LDA against r²SCAN+rVV10": {"on_each_member's_sign": {"agree": 4, "disagree": 0}, "on_each_pair's_order": {"agree": 6, "disagree": 0}, "mean_difference": -2.92, "mean_absolute_difference_as_percent_of_the_mean_size": 2.8, "mean_absolute_difference_in_changes_between_members_as_percent_of_their_mean_size": 14.7}}}]}